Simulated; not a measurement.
{"formula": "Na6OsO6", "space_group": "R-3", "property": "a calculation that gave no result", "of": {"calculation": "magnetocrystalline anisotropy", "settings": {"functional": "r2SCAN", "self-consistent": false}}, "method": {"name": "magnetocrystalline anisotropy, for the crystal as relaxed in r²SCAN", "program": "dft"}, "notes": ["The remaining notes are on the crystal's structure and ground state.", "The magnetic orders were compared without spin–orbit coupling, which is strong on Os, and can change which is lowest.", "r²SCAN can choose the wrong magnetic order, or give one to a crystal that really has none."], "caution": "The crystal's structure or ground state is in some doubt; see the notes after the results.", "structure": {"cell": {"a": 8.82, "c": 7.362}, "sites": [["Na", "18f", 0.0471, 0.2609, 0.6695], ["Os", "3a", 0, 0, 0], ["O", "18f", 0.0447, 0.1978, 0.1549]], "relaxed_in": "r²SCAN", "starting_structure": "a calculated one, made by putting other elements into a structure from the Materials Project or the Crystallography Open Database and relaxing it with the learned potential PET-OMat"}, "ground_state": {"method": "r²SCAN", "program": "dft", "energy_above_hull_meV_per_atom": 0, "magnetic_order": "antiferromagnetic"}, "notes_on_the_results": {"notes": ["The anisotropy is not settled, since second variation couldn't be solved, and self-consistent runs alone aren't made for an order of so low a symmetry. The finest k-mesh has 60 points, with a smearing of 0.05 eV.", "The remaining notes are on the crystal's structure and ground state.", "In its magnetic order, a distortion strains the crystal by up to 0.4% and shifts atoms by up to 0.03 Å, which is averaged out in the structure that is given.", "Without a U, the gap in r²SCAN of a compound with moments on an open d shell can be several times too narrow."]}, "run_times": {"this_calculation": ["r²SCAN single point with force-theorem magnetic anisotropy, stopped by an error (26 atoms, 60 k-points, spin-polarised): 80 s on 16 vCPUs (Intel Xeon).", "r²SCAN single point (26 atoms, 60 k-points, spin-polarised): 39 s on 16 vCPUs (Intel Xeon).", "pymatgen, Ewald sums of magnetic dipoles: 2 s on 4 vCPUs (AMD EPYC).", "Together these used 32 vCPU-minutes."]}}